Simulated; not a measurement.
{"formula": "La4ZnSn3", "space_group": "Pmm2", "property": "altermagnetism and spin splitting", "method": {"name": "r²SCAN", "program": "dft", "known_error": "Its classing of a given order agreed with a second analysis for all 137 antiferromagnets in our tests, so it is as sure as the calculated order and structure."}, "notes": ["The values leave out spin–orbit coupling.", "The remaining notes are on the crystal's structure and ground state.", "r²SCAN can give a metal moments that are too large, or that the real one lacks, and can choose the wrong order."], "structure": {"cell": {"a": 4.469, "b": 4.687, "c": 12.009}, "sites": [["La", "1a", 0, 0, 0], ["La", "1b", 0, 0.5, 0.4916], ["La", "1c", 0.5, 0, 0.7118], ["La", "1d", 0.5, 0.5, 0.2174], ["Zn", "1a", 0, 0, 0.2791], ["Sn", "1b", 0, 0.5, 0.7712], ["Sn", "1c", 0.5, 0, 0.4263], ["Sn", "1d", 0.5, 0.5, 0.938]], "relaxed_in": "r²SCAN", "starting_structure": "a calculated one from the Alexandria database"}, "values": {"is_altermagnet": false, "largest_spin_moment_within_a_sphere_μB": 0.28}, "ground_state": {"method": "r²SCAN", "program": "dft", "energy_above_hull_meV_per_atom": 77, "magnetic_order": "antiferromagnetic"}, "notes_on_the_results": {"notes": ["In the calculated order, spins are parallel out to 3.98 Å, and opposed in all of the La1–La3 pairs at 4.12 Å and in none of the La1–La4 pairs at 4.16 Å. An element's sites are numbered as they come in the structure. The real crystal's pattern can be another.", "It isn't an altermagnet, since a translation takes one spin's atoms to the other's, which makes the two spins' bands the same at every k-point. None of the orders that were searched is one."]}}